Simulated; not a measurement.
{"formula": "Zr6ZnN", "space_group": "P-1", "property": "plasma frequency and Fermi velocity", "method": {"name": "r²SCAN", "program": "The DFT code and BoltzTraP2 26.3.1", "known_error": "In our tests on 28 metals, its plasma frequencies missed the measured ones by 13% in the median and were mostly too high, most of all in the magnets Fe and FeSn, at 1.7 and 2.6 times the measured."}, "notes": ["BoltzTraP2 interpolated the bands from 16382 irreducible k-points. The sums over the Fermi surface are at 300 K, without spin–orbit coupling. The plasma frequency is Drude's, unscreened. All electrons are taken to have one mean free path λ, which isn't calculated. Correlations that make electrons heavier are left out."], "values": {"plasma_frequency_eV": 2.55, "rms_fermi_velocity_1e5_m_per_s": 2.49, "resistivity_times_mean_free_path_1e-16_ohm_m2": 20.5, "lowest_plasma_frequency_eV": 2.09, "highest_plasma_frequency_eV": 2.82, "resistivity_times_mean_free_path_along_best_axis_1e-16_ohm_m2": 17.5, "resistivity_times_mean_free_path_along_worst_axis_1e-16_ohm_m2": 28.2}, "structure": {"cell": {"a": 5.088, "b": 5.783, "c": 5.929, "alpha": 80.92, "beta": 66.72, "gamma": 89.62}, "sites": [["Zr", "2i", 0.1016, 0.6293, 0.7521], ["Zr", "2i", 0.2643, 0.1782, 0.4853], ["Zr", "2i", 0.4353, 0.7097, 0.1575], ["Zn", "1a", 0, 0, 0], ["N", "1h", 0.5, 0.5, 0.5]], "relaxed_in": "r²SCAN", "starting_structure": "a calculated one from the Alexandria database"}, "ground_state": {"method": "r²SCAN", "program": "dft", "energy_above_hull_meV_per_atom": 113, "magnetic_order": "none"}, "notes_on_the_results": {"notes": ["The plasma frequency is 2.82 eV at 7° from [11−1], 2.70 at 7° from [101] and 2.09 at 12° from [1−1−1], with a root mean square of 2.55. On their own k-mesh, these sums have 0.79 states per eV and atom at the Fermi level.", "The resistivity times λ is 17.5 × 10⁻¹⁶ Ω m² at 4° from [11−1], 18.7 at 2° from [101] and 28.2 at 9° from [1−1−1], with a harmonic mean of 20.5."]}, "run_times": {"this_property": ["r²SCAN single point with band energies, 18 runs (8 atoms, 336 k-points): from 13 s (bands at 320 k-points) to 44 s (bands at 2,048 k-points) on 16 vCPUs (AMD EPYC), summing to 9.0 min.", "BoltzTraP2, band interpolation and Boltzmann transport, 3 runs (8 atoms, 6 bands): from 4 s (253 irreducible k-points) to 18 s (1,951 irreducible k-points) on 4 vCPUs (AMD EPYC), summing to 27 s.", "BoltzTraP2, band interpolation and Boltzmann transport, 2 runs (8 atoms, 6 bands): 61 s (5,587 irreducible k-points) and 16 min (16,382 irreducible k-points) on 32 vCPUs.", "Together these used 11 vCPU-hours."]}}